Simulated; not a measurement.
{"formula": "K2LiCrH6", "space_group": "P-3m1", "property": "Bader charges", "method": {"name": "r²SCAN, with Bader's analysis of the density", "program": "our DFT code", "known_error": "In our tests on over 100 crystals, our DFT code's and VASP's mean charges of an element differed by 0.01 e in the median, and by about 0.3 e at most, in perchlorates, where our DFT code's match a calculation with all the electrons."}, "notes": ["A Bader charge is not an oxidation state: in a salt it's usually smaller, and in an alloy it also counts how the atoms share the space.", "Our own script averages the atoms' charges, and gives any maximum of the density on a bond between two like atoms of a non-metal or metalloid to those atoms.", "The remaining notes are on the crystal's structure and ground state.", "r²SCAN can choose the wrong magnetic order, or give one to a crystal that really has none."], "caution": "The crystal's structure or ground state is in some doubt; see the notes after the results.", "structure": {"cell": {"a": 5.71, "c": 4.943}, "sites": [["K", "2d", "1/3", "2/3", 0.2673], ["Li", "1a", 0, 0, 0], ["Cr", "1b", 0, 0, 0.5], ["H", "6i", 0.1392, 0.8608, 0.7153]], "relaxed_in": "r²SCAN", "starting_structure": "a calculated one, made by putting other elements into a structure from the Materials Project or the Crystallography Open Database and relaxing it with the learned potential PET-OMat"}, "values": {"mean_charges_e": {"K": 0.83, "Li": 0.87, "Cr": 1.2, "H": -0.62}, "mean_basin_volumes_Å3": {"K": 22.5, "Li": 3.4, "Cr": 11.2, "H": 13.3}}, "ground_state": {"method": "r²SCAN", "program": "our DFT code", "energy_above_hull_meV_per_atom": 0, "magnetic_order": "antiferromagnetic"}, "notes_on_the_results": {"notes": ["The remaining notes are on the crystal's structure and ground state.", "Without a U, the gap in r²SCAN of a compound with moments on an open d shell can be several times too narrow."]}, "run_times": {"this_property": ["Our DFT code, r²SCAN single point with Bader charges (20 atoms, 192 k-points, spin-polarised): 16 s on 16 vCPUs (Intel Xeon)."]}}